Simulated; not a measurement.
{"formula": "Li6Ge2O7", "space_group": "P2_1/c", "property": "band gap under pressure", "method": {"name": "r²SCAN, from cells of slightly less and more volume with the shape and atoms relaxed, at 0 K", "program": "dft", "known_error": "In our tests of r²SCAN on nine mostly stiff crystals without moments, the gap's dE/d ln V was on average 1.0 eV from the measured one and its dE/dP 7 meV per GPa, though a soft crystal's error per GPa can be many times that."}, "notes": ["The remaining notes are on the crystal's structure and ground state.", "The gap in r²SCAN is typically 20 to 30% too narrow, by our tests."], "structure": {"cell": {"a": 8.054, "b": 5.271, "c": 15.931, "beta": 117.36}, "sites": [["Li", "4e", 0.0079, 0.1936, 0.4568], ["Li", "4e", 0.1267, 0.6677, 0.257], ["Li", "4e", 0.1764, 0.0138, 0.3788], ["Li", "4e", 0.2604, 0.6471, 0.4844], ["Li", "4e", 0.3451, 0.1292, 0.8842], ["Li", "4e", 0.3987, 0.7121, 0.195], ["Ge", "4e", 0.1568, 0.1712, 0.1696], ["Ge", "4e", 0.44, 0.1488, 0.5871], ["O", "4e", 0.0198, 0.6773, 0.9288], ["O", "4e", 0.1291, 0.2285, 0.7675], ["O", "4e", 0.1609, 0.6564, 0.6605], ["O", "4e", 0.2671, 0.2219, 0.9825], ["O", "4e", 0.3362, 0.7311, 0.3802], ["O", "4e", 0.3826, 0.2115, 0.6845], ["O", "4e", 0.4431, 0.6802, 0.0894]], "relaxed_in": "r²SCAN", "starting_structure": "a calculated one from the Materials Project"}, "values": {"gap_slope_with_pressure_meV_per_GPa": 45.5, "gap_slope_with_log_volume_eV": -3.71, "least_direct_gap_slope_with_log_volume_eV": -3.71, "hydrostatic_bulk_modulus_GPa": 81.5}, "ground_state": {"method": "r²SCAN", "program": "dft", "energy_above_hull_meV_per_atom": 6, "band_gap_eV": 4.74, "magnetic_order": "none"}, "notes_on_the_results": {"notes": ["With 2% less and more volume (steps of 0.02 in ln V), and the shape and atoms relaxed, the pressure changes by +1.70 and −1.56 GPa, which is a bulk modulus of 81.5 GPa. Each 1% of volume changes a by 0.27%, b by 0.44% and c by 0.30%, and the angles too.", "The r²SCAN gap changes by +75 meV when squeezed and by −74 meV when stretched, so dE/d ln V is −3.71 eV and dE/dP is 45.5 meV per GPa.", "The gap stays direct, so the least direct gap has nearly the same slope."]}, "run_times": {"this_property": ["r²SCAN relaxation in a fixed cell, 7 runs (60 atoms, 72 k-points): from 42 s (2 steps) to 75 s (5 steps) on 16 vCPUs (Intel Xeon), summing to 7.1 min.", "r²SCAN single point with band energies, 3 runs (60 atoms, 18 k-points, bands at 32 k-points): 17 to 28 s each on 16 vCPUs (Intel Xeon), summing to 73 s.", "Together these used 2.2 vCPU-hours."]}}